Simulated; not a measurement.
{"formula": "Yb2RhOsO6", "space_group": "C2/m", "property": "band gap", "method": {"name": "HSE06, without phonons or spin–orbit coupling", "program": "dft", "known_error": "In our one test on a magnet of a 4d or 5d metal HSE06's gap was about 2 eV wider than the measured one, and in 44 magnetic insulators of 3d metals it missed by 0.7 eV on average."}, "notes": ["The least direct gap is taken within one spin.", "HSE06's band edges were sought on its k-mesh, at points where the ground state's bands lie at or near their edges, and where its own levels pointed to a narrower gap. So a place that symmetry doesn't fix is usually taken from those bands, and is only rough.", "HSE06 with spin–orbit coupling isn't set up here for magnets.", "Spin–orbit coupling, which is left out, splits a partly filled f shell, and may change this gap markedly.", "Coordinates of k are in the reciprocal axes of the conventional cell.", "The remaining notes are on the crystal's structure and ground state.", "r²SCAN binds trivalent Yb too weakly, by about 0.6 eV for each Yb atom beyond its usual error, and divalent YbCl₂ by 0.4, in our tests against measurement. It also puts Yb's filled 4f levels too high, which narrows the gap of a compound of divalent Yb or closes it.", "The magnetic orders were compared without spin–orbit coupling, which is strong on Os, and can change which is lowest.", "r²SCAN can give a metal moments that are too large, or that the real one lacks, and can choose the wrong order."], "caution": "Some of these results are doubtful; see the notes after them.", "structure": {"cell": {"a": 9.522, "b": 5.406, "c": 5.506, "beta": 124.41}, "sites": [["Yb", "4i", 0.2502, 0, 0.7245], ["Rh", "2a", 0, 0, 0], ["Os", "2d", 0, 0.5, 0.5], ["O", "4i", 0.2564, 0, 0.1348], ["O", "8j", 0.0732, 0.2489, 0.3308]], "relaxed_in": "r²SCAN", "starting_structure": "a calculated one from the Alexandria database"}, "values": {"band_gap_eV": 0.45, "gap_type": "indirect, but nearly direct", "valence_top_at": "near k = (0.07, 0.47, −0.07)", "conduction_bottom_at": "zone-boundary point k = (1, 0, 0)", "least_direct_gap_eV": 0.47, "least_direct_gap_at": "near k = (0.07, 0.47, −0.07)", "band_gap_with_spin_orbit_eV": null}, "ground_state": {"method": "r²SCAN", "program": "dft", "energy_above_hull_meV_per_atom": 146, "band_gap_eV": 0.0, "band_gap_with_spin_orbit_eV": 0.0, "magnetic_order": "ferromagnetic"}, "notes_on_the_results": {"notes": ["Both edges belong to the minority spin.", "HSE06 can hold up moments and open a false gap in a compound of a 4d or 5d metal that is really a metal, as many ruthenates and molybdates are.", "The remaining notes are on the crystal's structure and ground state.", "With an open 4f shell on Yb, the crystal may really have a gap: in our tests r²SCAN left none in NaYbS₂, to which HSE06 gave 2.2 eV."]}, "run_times": {"this_property": ["HSE06 single point with band energies, 4 runs (10 atoms, 5×5×5 k-mesh, spin-polarised): from 11 min (bands at 16 k-points) to 41 min (bands at 15 k-points) on 16 vCPUs, summing to 77 min.", "PBEsol+U single point, 6 runs (10 atoms, 3×3×3 k-mesh, spin-polarised): 16 to 30 s each on 4 vCPUs (Intel Xeon), summing to 2.2 min.", "PBEsol+U search for the lowest filling of the orbitals (10 atoms, 3×3×3 k-mesh, spin-polarised, light settings): 61 s on 4 vCPUs (Intel Xeon).", "Together these used 21 vCPU-hours."]}}